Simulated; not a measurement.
{"formula": "La5Bi4Te", "space_group": "Immm", "property": "plasma frequency and Fermi velocity", "method": {"name": "r²SCAN+rVV10", "program": "The DFT code and BoltzTraP2 26.3.1", "known_error": "In our tests on 28 metals, its plasma frequencies missed the measured ones by 13% in the median and were mostly too high, most of all in the magnets Fe and FeSn, at 1.7 and 2.6 times the measured."}, "notes": ["BoltzTraP2 interpolated the bands from 684 irreducible k-points. The sums over the Fermi surface are at 300 K, without spin–orbit coupling. The plasma frequency is Drude's, unscreened. All electrons are taken to have one mean free path λ, which isn't calculated. Correlations that make electrons heavier are left out."], "values": {"plasma_frequency_eV": 2.62, "rms_fermi_velocity_1e5_m_per_s": 5.71, "resistivity_times_mean_free_path_1e-16_ohm_m2": 42.5, "lowest_plasma_frequency_eV": 2.47, "highest_plasma_frequency_eV": 2.73, "resistivity_times_mean_free_path_along_best_axis_1e-16_ohm_m2": 39.4, "resistivity_times_mean_free_path_along_worst_axis_1e-16_ohm_m2": 47.3}, "structure": {"cell": {"a": 4.669, "b": 6.59, "c": 23.285}, "sites": [["La", "2a", 0, 0, 0], ["La", "4i", 0, 0, 0.2002], ["La", "4i", 0, 0, 0.3986], ["Bi", "4j", 0.5, 0, 0.0992], ["Bi", "4j", 0.5, 0, 0.3006], ["Te", "2d", 0.5, 0, 0.5]], "relaxed_in": "r²SCAN+rVV10", "starting_structure": "a calculated one from the Alexandria database"}, "ground_state": {"method": "r²SCAN+rVV10", "program": "dft", "energy_above_hull_meV_per_atom": 3, "magnetic_order": "none"}, "notes_on_the_results": {"notes": ["The plasma frequency is 2.73 eV along b, 2.64 along a and 2.47 along c, with a root mean square of 2.62. On their own k-mesh, these sums have 0.29 states per eV and atom at the Fermi level.", "The resistivity times λ is 39.4 × 10⁻¹⁶ Ω m² along b, 41.5 along a and 47.3 along c, with a harmonic mean of 42.5."]}, "run_times": {"this_property": ["r²SCAN+rVV10 single point with band energies, 7 runs (10 atoms, 120 k-points): from 16 s (bands at 48 k-points) to 63 s (bands at 320 k-points) on 16 vCPUs (AMD EPYC), summing to 4.3 min.", "BoltzTraP2, band interpolation and Boltzmann transport, 4 runs (10 atoms, 4 bands): from 2 s (48 irreducible k-points) to 4 s (684 irreducible k-points) on 4 vCPUs (AMD EPYC), summing to 11 s.", "Together these used 70 vCPU-minutes."]}}